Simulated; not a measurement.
{"formula": "Sr3Ir2In3", "space_group": "Cmcm", "property": "plasma frequency and Fermi velocity", "method": {"name": "r²SCAN", "program": "The DFT code and BoltzTraP2 26.3.1", "known_error": "In our tests on 28 metals, its plasma frequencies missed the measured ones by 13% in the median and were mostly too high, most of all in the magnets Fe and FeSn, at 1.7 and 2.6 times the measured."}, "notes": ["BoltzTraP2 interpolated the bands from 612 irreducible k-points. The sums over the Fermi surface are at 300 K, without spin–orbit coupling. The plasma frequency is Drude's, unscreened. All electrons are taken to have one mean free path λ, which isn't calculated. Correlations that make electrons heavier are left out."], "structure": {"cell": {"a": 4.49, "b": 11.657, "c": 16.677}, "sites": [["Sr", "4c", 0, 0.1445, 0.25], ["Sr", "8f", 0, 0.4378, 0.1063], ["Ir", "8f", 0, 0.2736, 0.6115], ["In", "4c", 0, 0.8455, 0.25], ["In", "8f", 0, 0.1577, 0.0358]], "relaxed_in": "r²SCAN", "starting_structure": "a calculated one from the Alexandria database"}, "values": {"plasma_frequency_eV": 2.76, "rms_fermi_velocity_1e5_m_per_s": 3.43, "resistivity_times_mean_free_path_1e-16_ohm_m2": 25.6, "lowest_plasma_frequency_eV": 1.42, "highest_plasma_frequency_eV": 3.37, "resistivity_times_mean_free_path_along_best_axis_1e-16_ohm_m2": 15.4, "resistivity_times_mean_free_path_along_worst_axis_1e-16_ohm_m2": 83.5}, "ground_state": {"method": "r²SCAN", "program": "dft", "energy_above_hull_meV_per_atom": 46, "magnetic_order": "none"}, "notes_on_the_results": {"notes": ["The plasma frequency is 3.37 eV along a, 3.07 along c and 1.42 along b, with a root mean square of 2.76. On their own k-mesh, these sums have 0.68 states per eV and atom at the Fermi level.", "The resistivity times λ is 15.4 × 10⁻¹⁶ Ω m² along a, 24.8 along c and 83.5 along b, with a harmonic mean of 25.6."]}, "run_times": {"this_property": ["r²SCAN single point with band energies, 7 runs (16 atoms, 120 k-points): from 13 s (bands at 50 k-points) to 63 s (bands at 320 k-points) on 16 vCPUs (AMD EPYC), summing to 5.0 min.", "BoltzTraP2, band interpolation and Boltzmann transport, 4 runs (16 atoms, 9 bands): from 3 s (50 irreducible k-points) to 5 s (612 irreducible k-points) on 4 vCPUs (AMD EPYC), summing to 16 s.", "Together these used 82 vCPU-minutes."]}}